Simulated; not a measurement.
{"formula": "Zn4MnTe5", "space_group": "I-4", "property": "effective masses", "method": {"name": "r²SCAN+rVV10 without spin–orbit coupling or phonons, as the bare bands' conductivity masses, averaged over each edge's carriers at 300 K", "program": "The DFT code and BoltzTraP2 26.3.1", "known_error": "We have no test on magnets, whose masses depend strongly on the functional."}, "notes": ["A carrier's mass is the harmonic mean over directions.", "The distance to the next band is the least at one k-point, among the states within 0.1 eV of the edge.", "Spin–orbit coupling on its heavy atoms can change the masses markedly.", "Spin–orbit coupling splits a degenerate valence top, and can make the holes' density-of-states mass lighter.", "The moments are held in their order, which a real crystal may have lost at 300 K. Another order, even of nearly the same energy, can halve or double a heavy mass.", "The remaining notes are on the crystal's structure and ground state.", "Without a U, the gap in r²SCAN+rVV10 of a compound with moments on an open d shell can be several times too narrow.", "With spin–orbit coupling a gap in r²SCAN+rVV10 is usually too narrow, so it needn't be nearer the real one than the gap without.", "r²SCAN+rVV10 can choose the wrong magnetic order, or give one to a crystal that really has none."], "caution": "Some of these results are doubtful; see the notes after them.", "structure": {"cell": {"a": 9.679, "c": 6.128}, "sites": [["Zn", "8g", 0.0999, 0.3022, 0.5005], ["Mn", "2a", 0, 0, 0], ["Te", "2c", 0, 0.5, 0.25], ["Te", "8g", 0.1025, 0.7964, 0.7428]], "relaxed_in": "r²SCAN+rVV10", "starting_structure": "a calculated one, made by putting other elements into a structure from the Materials Project or the Crystallography Open Database and relaxing it with the learned potential PET-OMat"}, "values": {"electron_mass_mₑ": 1.2, "electron_masses_by_direction_mₑ": {"in the ab plane": 1.9, "along c": 0.72}, "electron_density_of_states_mass_mₑ": 1.1, "effective_density_of_conduction_states_at_300_K_per_cm3": 2.9e+19, "distance_to_the_next_conduction_band_of_its_spin_eV": 0.11, "hole_mass_mₑ": 0.7, "hole_masses_by_direction_mₑ": {"in the ab plane": 0.73, "along c": 0.63}, "hole_density_of_states_mass_mₑ": 1.7, "effective_density_of_valence_states_at_300_K_per_cm3": 5.7e+19, "distance_to_the_next_valence_band_of_its_spin_eV": 0.0}, "ground_state": {"method": "r²SCAN+rVV10", "program": "dft", "energy_above_hull_meV_per_atom": 13, "magnetic_order": "antiferromagnetic"}, "notes_on_the_results": {"notes": ["Two bands of one spin meet at the valence top.", "HSE06 puts a band edge in another valley, so the masses may differ from these.", "The magnetic cell is twice as large as the crystal's primitive cell. That folds the bands, so the next band can be the same one, brought from another wavevector.", "The remaining notes are on the crystal's structure and ground state.", "The ground state's band edges weren't searched for again with spin–orbit coupling, so its gap with that may be too wide."]}, "run_times": {"this_property": ["r²SCAN+rVV10 single point with band energies, 6 runs (20 atoms, 80 k-points, spin-polarised): from 81 s (bands at 18 k-points) to 3.9 min (bands at 320 k-points) on 16 vCPUs, summing to 18 min.", "BoltzTraP2, band interpolation and Boltzmann transport (20 atoms, 16 bands, 638 irreducible k-points): 10 s on 4 vCPUs (AMD EPYC).", "Together these used 4.7 vCPU-hours."]}}